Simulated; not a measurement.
{"formula": "Y3AlO6", "space_group": "Cmc2_1", "property": "lattice thermal conductivity", "of": {"temperature_K": 600}, "method": {"name": "the phonons' Boltzmann equation with three-phonon, four-phonon and isotope scattering, and wave-like tunnelling between branches, on forces from r²SCAN", "program": "The DFT code, phono3py 4.13 and FourPhonon 1.3, with our own scripts for the force constants", "known_error": "In our test of r²SCAN near 300 K on 44 crystals that are bonded in three dimensions, it lay typically 13% above single crystals' measured values and 50% above polycrystals', and one in ten was off by a factor of 2."}, "notes": ["The crystal is taken as perfectly ordered, and any mixing of its elements on one kind of site, as in a solid solution, would usually lower the conductivity, and greatly if their masses differ widely.", "The conductivity is a mean over directions, for the perfect lattice as it is at 0 K, whether or not that survives to this temperature.", "The force constants were fitted to the forces in 70 randomly displaced supercells, with Born charges found by perturbation theory with r²SCAN.", "The strongest bonds set the cubic forces' share, which says little of a loosely held atom.", "The carriers' medians are weighted by the heat that each mode carries, and that of the free path needn't be the product of the other two. These medians follow whichever modes still carry the heat, so more scattering can raise them.", "Branches are counted from the lowest at each wavevector.", "The phonons' mesh has 270 wavevectors, and a listed mode's share of the heat is that of all its equivalent wavevectors together. The modes nearest Γ also stand for the longer waves that the mesh misses, so their shares, and those of the lowest frequencies, depend on the mesh.", "Tunnelling between branches is in the conductivity, and is left out of the shares of the heat and of the medians.", "The grains' walls are taken to scatter every phonon. The values by axis within one grain have the bulk crystal's tunnelling.", "An element's sites are numbered in the order in which the structure lists them.", "Wavevectors q are in the reciprocal axes of the conventional cell. After ≡ comes the shortest equivalent one.", "The remaining notes are on the crystal's structure and ground state.", "The gap in r²SCAN is typically 20 to 30% too narrow, by our tests."], "caution": "The crystal's structure or ground state is in some doubt; see the notes after the results.", "structure": {"cell": {"a": 8.818, "b": 11.051, "c": 5.355}, "sites": [["Y", "4a", 0, 0.1032, 0], ["Y", "8b", 0.1927, 0.3941, 0.0447], ["Al", "4a", 0, 0.3056, 0.5813], ["O", "4a", 0, 0.2864, 0.2539], ["O", "4a", 0, 0.4548, 0.7065], ["O", "8b", 0.153, 0.238, 0.7453], ["O", "8b", 0.1605, 0.0157, 0.2738]], "relaxed_in": "r²SCAN", "starting_structure": "a calculated one from the Materials Project"}, "values": {"conductivity_W_per_m_K": 2.9, "conductivity_by_axis_W_per_m_K": {"a": 2.8, "b": 2.3, "c": 3.5}, "isotopically_pure_conductivity_W_per_m_K": 2.9, "conductivity_in_100_nm_grains_W_per_m_K": 2.4, "conductivity_by_axis_within_one_100_nm_grain_W_per_m_K": {"a": 2.3, "b": 1.9, "c": 2.9}, "frequency_below_which_heat_is_carried_in_100_nm_grains_cm-1": {"50%": 78, "90%": 328}, "percent_of_heat_by_the_lowest_three_branches_in_100_nm_grains": 67, "lattice_thermal_diffusivity_mm2_per_s": 0.98, "isochoric_heat_capacity_MJ_per_m3_K": 2.94, "heat_carriers": {"median_free_path_nm": 18, "median_speed_km_per_s": 3.5, "median_lifetime_ps": 3.8, "percent_of_heat_capacity_that_carries_half_the_heat": 0.51}, "frequency_below_which_heat_is_carried_cm-1": {"50%": 71, "90%": 257}, "percent_of_heat_by_frequency_cm-1": {"0 to 50": 20, "50 to 100": 50, "100 to 150": 12, "150 to 200": 5, "200 to 250": 3, "250 to 300": 2, "300 to 350": 1, "350 to 400": 2, "400 to 450": 2, "over 450": 4}, "percent_of_heat_by_branch": {"1": 18, "2": 32, "3": 24, "4": 5, "5": 2, "6": 1, "7 to 60": 20}, "modes_that_carry_the_most_heat": [{"branch": 3, "at": "q = (0, 0, 1/9)", "equivalent_wavevectors": 2, "frequency_cm-1": 54, "speed_km_per_s": 7.7, "lifetime_ps": 12, "percent_of_heat": 5.2}, {"branch": 3, "at": "q = (1/5, 0, 0)", "equivalent_wavevectors": 2, "frequency_cm-1": 55, "speed_km_per_s": 7.1, "lifetime_ps": 10, "percent_of_heat": 4.6}, {"branch": 2, "at": "q = (1/5, 0, 1/9)", "equivalent_wavevectors": 4, "frequency_cm-1": 44, "speed_km_per_s": 4.2, "lifetime_ps": 15, "percent_of_heat": 4.0}, {"branch": 3, "at": "q = (1/5, 0, 1/9)", "equivalent_wavevectors": 4, "frequency_cm-1": 71, "speed_km_per_s": 6.6, "lifetime_ps": 5.2, "percent_of_heat": 3.4}, {"branch": 2, "at": "q = (1/5, 1/3, 0)", "equivalent_wavevectors": 4, "frequency_cm-1": 52, "speed_km_per_s": 4.0, "lifetime_ps": 10, "percent_of_heat": 3.2}, {"branch": 2, "at": "q = (1/5, 1/3, 1/9)", "equivalent_wavevectors": 8, "frequency_cm-1": 57, "speed_km_per_s": 3.7, "lifetime_ps": 6.4, "percent_of_heat": 2.8}, {"branch": 3, "at": "q = (0, 1/3, 1/9)", "equivalent_wavevectors": 4, "frequency_cm-1": 84, "speed_km_per_s": 6.4, "lifetime_ps": 3.4, "percent_of_heat": 2.7}, {"branch": 2, "at": "q = (0, 0, 1/9)", "equivalent_wavevectors": 2, "frequency_cm-1": 25, "speed_km_per_s": 3.6, "lifetime_ps": 25, "percent_of_heat": 2.5}], "heat_capacity_weighted_anharmonic_linewidth_percent_of_frequency": 3.9, "cubic_forces_at_classical_thermal_displacements_percent_of_harmonic": 21, "four_phonon_percent_of_heat_carrying_phonons_scattering": 11, "tunnelling_percent_of_conductivity": 23}, "ground_state": {"method": "r²SCAN", "program": "dft", "energy_above_hull_meV_per_atom": 15, "magnetic_order": "none"}, "notes_on_the_results": {"notes": ["The conductivity would be 10% higher without four-phonon scattering, and unchanged in the relaxation-time approximation.", "Our own correction for the longest sound waves, which phono3py's mesh samples poorly, gives 13% of the conductivity.", "Tunnelling isn't calculated again for the mean values without four-phonon scattering, with one isotope of each element and in grains, but is held at 0.67 W/(m K).", "By the fitted force constants, the lowest optical mode at Γ is 100 cm⁻¹, with 83% of its kinetic energy on Y (62% on Y2 and 21% on Y1) and 11% on O; and the lowest mode of the waves that double the cell, at the zone-boundary point q = (1, 0, 0) ≡ (0, 1, 0), is 75 cm⁻¹, with 75% of its kinetic energy on Y (73% on Y2) and 18% on O.", "A separate calculation of its harmonic spectrum, by frozen waves, found no imaginary mode at its own wavevectors.", "The remaining notes are on the crystal's structure and ground state.", "Learned potentials relaxed some other structures of this formula and put them higher, and DFT didn't calculate them, so one may still be lower."]}, "run_times": {"this_property": ["Drawing of randomly displaced supercells: 2 s on 4 vCPUs (Intel Xeon).", "r²SCAN single point, 68 runs: from 7 s (100 atoms, 2 k-points) to 23 s (100 atoms, 2×2×2 k-mesh) on 16 vCPUs (AMD EPYC), summing to 14 min.", "r²SCAN single point, 6 runs (60 atoms, 4 k-points): 16 to 21 s each on 4 vCPUs (AMD EPYC), summing to 1.9 min.", "r²SCAN DFPT permittivity and Born charges with their ground state (20 atoms, 48 k-points, further k-points of its own for the field's response): 8 s on 16 vCPUs (AMD EPYC).", "phono3py and FourPhonon, phonon Boltzmann transport with three-phonon scattering and randomly sampled four-phonon processes, after a fit of force constants to given forces (20 atoms, 270 three-phonon q-points): 4.8 min on 16 vCPUs (AMD EPYC).", "Together these used 5.2 vCPU-hours."]}}